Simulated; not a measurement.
{"material": "amorphous SiO₂/largely crystalline HfO₂ with an oxide layer of 75% Ge and 25% Sc", "family": "dipole layers between amorphous silica and largely crystalline hafnia", "design": {"dopant": "Ge", "codopant": "Sc", "share": 25}, "added_cations_1e14_per_cm2": {"Ge": 5.44, "Sc": 1.81}, "method": "Learned potentials made this structure. NEP89 quenched the two films, and PET-MAD relaxed them, and then, with every mass set to 25 u, melted the middle of the stack at 5000 K, held it at 3200 K for 4.5 ps, cooled it to 1400 K in 9 ps and then to 100 K, and relaxed it. r²SCAN at 500 eV (PAW, Γ point, dipole correction) then relaxed it for up to 12 steps, towards 0.12 eV/Å. Atoms tagged 0 stayed where the potentials put them, and those tagged 2 moved as one body. The undoped stacks' and crystalline oxides' values were calculated beforehand in the DFT code, with the same PAW files. A threshold shift is the vacuum step of a blank, which is the same stack with a layer of HfO₂, less this stack's.", "check_against_measurements": "This method missed its check: for six elements, differences between mean shifts were 0.32 V off, where 0.25 was allowed and predicting no change gives 0.44. That supports a large change's direction, and not its size. The other quantities are unchecked. No measured shift was compared for Ge. Measured with Sc alone, in other stacks: −0.05 V for a whole film of its oxide, with fixed charge taken out (Adachi et al., ECS Transactions 11(4), 157, 2007).", "limits": "There is no silicon channel, gate metal or fixed charge, and the layer was put at the interface by hand. The potentials have no explicit long-range electrostatics. PET-MAD's energies favour large dipoles more than r²SCAN's do, so it probably exaggerates differences between layers. The slab's free faces can set its gap. The melt's height is fixed by an assumed volume for each oxide, which the added thickness mostly repeats.", "note": "This is one small glass. Its step scatters from glass to glass by 0.6 to 1.2 V, depending on the layer, so only the mean of many is a prediction. A state's shares are as the DFT code divides it among the atoms, and another division would give other shares.", "zero_of_the_shifts": "The blank only adds HfO₂ to HfO₂, which should shift nothing, yet its vacuum step lies 0.26 ± 0.05 V from that of the stack with no layer, for an unknown cause. So the zero of these shifts is unsure by about that much, and those from the blank were mostly more negative than the measured ones. This layer's mean shift is negative from the blank and positive from the stack with no layer, so the calculation doesn't show which way it moves a threshold.", "threshold_shift_of_all_cells_V": {"mean": -0.176, "standard_error": 0.079, "cells": 125, "mean_from_the_stack_with_no_layer": 0.093}, "r2SCAN": {"vacuum_step_hafnia_less_silica_eV": -0.336, "slab_gap_eV": 3.472, "highest_filled_state_shares": {"O": 0.95, "Si": 0.0, "Hf": 0.05, "Ge": 0.0, "Sc": 0.0}, "lowest_empty_state_shares": {"O": 0.58, "Si": 0.05, "Hf": 0.05, "Ge": 0.31, "Sc": 0.01}, "threshold_shift_V": -1.324, "largest_force_left_eV_per_angstrom": 0.087, "dopants": {"Ge": {"effective_coordination_number": 3.95, "oxygen_bond_angstrom": 1.769, "share_of_its_oxygens_on_Si": 0.05, "share_of_its_oxygens_on_Hf": 0.8}, "Sc": {"effective_coordination_number": 4.84, "oxygen_bond_angstrom": 2.081, "share_of_its_oxygens_on_Si": 0.0, "share_of_its_oxygens_on_Hf": 0.92}}, "Si_O_Si_bridges": 47, "oxygens_on_one_Si": 2, "O_O_bonds": 0}, "structure_from_the_learned_potentials": {"cell_angstrom": [10.5, 10.5, 29.0], "elements": "O O O O O O Si O O O O Si O Si O O O O O O Si Si O O O Si O O Si Si O O Si O O O Si Si O O O Si O Si O Si O O O O O Si Si Si O O Si Si O Si O Si O Si O O O Si O O O Si O Hf Hf O O Hf O Hf Hf O O Hf O O Hf O O O O O Hf Hf Hf O O O O O O Hf O Hf O O O Hf O Hf O Hf Hf Hf O O Hf O O O O O O Hf O O O O O O O O Hf O O O Hf Hf O O Hf Hf O O O O Ge O Ge O Sc O O Ge O Ge Sc O O Ge O O O O O Ge O", "tags": "01110010100100101010101110010100001011001011010001100111001001001101110112221122112222222111111122212222122211122111112121111222112112212122211111111111111111111111111", "positions_angstrom": [[5.513, 0.102, 5.505], [9.714, 0.674, 9.848], [10.28, 6.25, 12.028], [6.305, 7.105, 10.238], [1.048, 9.253, 6.269], [4.401, 6.578, 8.394], [4.359, 3.474, 9.63], [0.268, 1.223, 5.464], [5.724, 0.919, 12.496], [9.171, 1.807, 7.45], [7.974, 6.078, 5.336], [4.495, 1.924, 12.202], [6.774, 4.021, 6.314], [9.333, 6.546, 8.078], [0.684, 8.638, 16.541], [2.059, 8.61, 8.583], [8.192, 0.154, 11.979], [5.366, 3.629, 8.396], [9.305, 6.619, 9.678], [2.837, 3.448, 8.956], [5.135, 7.673, 9.295], [8.251, 4.642, 6.115], [4.908, 4.64, 10.655], [8.025, 7.014, 12.08], [2.139, 6.03, 13.117], [6.03, 10.327, 8.519], [4.247, 4.987, 6.352], [6.404, 0.061, 10.069], [10.263, 1.562, 8.603], [2.476, 8.566, 10.136], [8.074, 7.434, 7.523], [4.642, 2.486, 6.097], [9.298, 1.867, 5.83], [9.106, 3.44, 5.393], [0.326, 0.435, 12.273], [2.879, 0.58, 6.004], [6.623, 10.372, 11.675], [1.378, 6.024, 11.722], [4.71, 0.629, 7.979], [7.489, 8.835, 5.409], [3.105, 1.193, 12.696], [4.408, 0.924, 6.389], [9.746, 8.805, 11.031], [1.841, 0.771, 11.735], [7.22, 0.104, 7.466], [5.638, 4.61, 12.118], [5.75, 8.758, 8.282], [9.016, 5.047, 7.504], [2.831, 7.26, 6.448], [1.666, 2.081, 10.85], [1.754, 7.292, 10.796], [1.318, 0.357, 6.385], [1.547, 7.996, 7.175], [1.525, 3.368, 9.922], [4.071, 8.363, 10.288], [1.502, 4.684, 10.84], [7.268, 7.373, 6.09], [4.265, 6.544, 6.772], [6.201, 8.881, 12.197], [5.257, 3.793, 6.783], [1.049, 0.831, 7.922], [6.44, 7.329, 11.835], [5.643, 7.14, 6.129], [7.098, 10.354, 5.854], [4.451, 2.15, 10.581], [2.192, 9.963, 10.862], [0.276, 7.023, 7.458], [9.635, 10.414, 11.282], [5.566, 6.186, 12.602], [0.19, 3.074, 9.076], [8.124, 0.929, 5.192], [9.355, 7.252, 11.153], [0.182, 4.508, 18.025], [0.426, 1.893, 23.377], [0.427, 7.148, 23.375], [5.679, 3.046, 23.799], [2.07, 4.539, 20.232], [7.072, 5.077, 16.366], [9.18, 8.298, 23.8], [9.177, 9.733, 22.271], [0.531, 1.052, 19.723], [9.391, 10.058, 20.117], [2.171, 8.296, 23.801], [7.426, 7.15, 23.38], [7.426, 0.644, 21.791], [3.926, 0.644, 21.789], [2.177, 4.482, 22.279], [5.677, 8.297, 23.808], [9.177, 5.856, 23.749], [5.43, 4.736, 20.226], [1.677, 0.214, 17.841], [4.679, 0.422, 17.647], [3.947, 0.437, 19.485], [3.713, 3.581, 19.5], [7.538, 0.037, 19.574], [6.992, 4.118, 18.271], [7.43, 3.37, 21.984], [3.926, 5.895, 21.793], [0.43, 5.887, 21.796], [5.967, 7.298, 19.596], [0.428, 3.361, 21.986], [3.926, 7.146, 23.38], [5.674, 0.606, 23.745], [2.175, 9.731, 22.27], [5.503, 3.797, 16.028], [0.426, 8.611, 21.977], [2.179, 5.854, 23.75], [5.678, 4.486, 22.274], [2.115, 9.824, 20.068], [5.719, 2.079, 17.414], [3.306, 8.044, 15.276], [5.676, 9.734, 22.276], [9.18, 4.484, 22.278], [7.104, 5.755, 19.611], [5.14, 6.207, 16.368], [9.07, 4.969, 20.018], [0.166, 4.317, 15.926], [5.66, 9.964, 20.157], [2.174, 3.043, 23.807], [9.896, 4.151, 13.878], [3.927, 3.369, 21.989], [2.406, 1.937, 19.759], [10.16, 1.673, 17.831], [1.736, 6.971, 14.82], [3.77, 5.356, 18.364], [9.175, 0.603, 23.744], [3.927, 8.618, 21.991], [0.426, 0.637, 21.792], [7.487, 1.66, 18.508], [9.616, 2.351, 20.128], [7.425, 5.896, 21.796], [8.751, 3.835, 16.396], [1.682, 8.612, 18.433], [9.177, 3.045, 23.804], [5.675, 5.855, 23.748], [1.439, 2.766, 15.968], [7.427, 1.9, 23.373], [0.548, 5.745, 19.633], [7.426, 8.618, 21.989], [2.175, 0.601, 23.742], [3.926, 1.896, 23.375], [8.938, 3.28, 18.53], [6.809, 0.988, 15.992], [2.099, 7.13, 19.731], [2.466, 5.254, 15.856], [5.084, 2.102, 19.516], [3.95, 4.719, 16.677], [3.671, 8.225, 17.981], [0.912, 1.285, 16.645], [7.663, 5.786, 14.592], [9.296, 7.629, 17.086], [7.28, 4.255, 12.222], [0.606, 8.418, 13.862], [7.238, 9.862, 16.31], [10.404, 7.488, 18.705], [10.427, 9.397, 15.085], [4.119, 6.728, 19.794], [10.486, 6.312, 15.77], [4.846, 3.387, 12.881], [4.561, 7.906, 16.459], [7.882, 9.385, 17.892], [0.26, 0.577, 15.171], [3.768, 3.082, 17.511], [5.982, 8.722, 15.889], [8.696, 9.06, 15.461], [8.468, 4.909, 13.363], [7.838, 6.43, 17.67]]}, "structure_after_r2SCAN": {"cell_angstrom": [10.5, 10.5, 29.0], "elements": "O O O O O O Si O O O O Si O Si O O O O O O Si Si O O O Si O O Si Si O O Si O O O Si Si O O O Si O Si O Si O O O O O Si Si Si O O Si Si O Si O Si O Si O O O Si O O O Si O Hf Hf O O Hf O Hf Hf O O Hf O O Hf O O O O O Hf Hf Hf O O O O O O Hf O Hf O O O Hf O Hf O Hf Hf Hf O O Hf O O O O O O Hf O O O O O O O O Hf O O O Hf Hf O O Hf Hf O O O O Ge O Ge O Sc O O Ge O Ge Sc O O Ge O O O O O Ge O", "tags": "01110010100100101010101110010100001011001011010001100111001001001101110112221122112222222111111122212222122211122111112121111222112112212122211111111111111111111111111", "positions_angstrom": [[5.513, 0.102, 5.505], [9.713, 0.664, 9.834], [10.306, 6.322, 11.987], [6.309, 7.118, 10.24], [1.048, 9.253, 6.269], [4.401, 6.578, 8.394], [4.339, 3.47, 9.618], [0.268, 1.223, 5.464], [5.696, 0.943, 12.49], [9.171, 1.807, 7.45], [7.974, 6.078, 5.336], [4.45, 1.931, 12.199], [6.774, 4.021, 6.314], [9.333, 6.546, 8.078], [-0.301, 8.75, 16.777], [2.059, 8.61, 8.583], [8.181, 0.277, 11.982], [5.366, 3.629, 8.396], [9.259, 6.609, 9.679], [2.837, 3.448, 8.956], [5.133, 7.681, 9.295], [8.251, 4.642, 6.115], [4.74, 4.689, 10.63], [7.961, 6.855, 12.141], [2.058, 5.992, 13.091], [6.03, 10.327, 8.519], [4.247, 4.987, 6.352], [6.408, 0.068, 10.066], [10.263, 1.562, 8.603], [2.505, 8.68, 10.122], [8.074, 7.434, 7.523], [4.642, 2.486, 6.097], [9.298, 1.867, 5.83], [9.106, 3.44, 5.393], [0.349, 0.363, 12.215], [2.879, 0.58, 6.004], [6.629, 10.421, 11.677], [1.389, 6.119, 11.662], [4.71, 0.629, 7.979], [7.489, 8.835, 5.409], [3.087, 1.158, 12.675], [4.408, 0.924, 6.389], [9.526, 8.806, 11.037], [1.821, 0.847, 11.691], [7.22, 0.104, 7.466], [5.426, 4.66, 12.107], [5.75, 8.758, 8.282], [9.016, 5.047, 7.504], [2.831, 7.26, 6.448], [1.61, 2.28, 11.004], [1.772, 7.496, 10.907], [1.318, 0.357, 6.385], [1.547, 7.996, 7.175], [1.512, 3.448, 9.912], [4.093, 8.42, 10.278], [1.491, 4.883, 10.631], [7.268, 7.373, 6.09], [4.265, 6.544, 6.772], [6.29, 8.9, 12.19], [5.257, 3.793, 6.783], [1.049, 0.831, 7.922], [6.38, 7.333, 11.845], [5.643, 7.14, 6.129], [7.098, 10.354, 5.854], [4.458, 2.154, 10.572], [2.235, 10.161, 10.671], [0.276, 7.023, 7.458], [9.593, 10.42, 11.279], [5.385, 6.26, 12.547], [0.199, 3.066, 9.066], [8.124, 0.929, 5.192], [9.288, 7.226, 11.167], [-0.497, 4.337, 18.095], [-0.329, 1.747, 23.395], [-0.328, 7.002, 23.393], [4.924, 2.9, 23.816], [1.358, 4.418, 20.252], [6.425, 4.915, 16.364], [8.426, 8.152, 23.818], [8.423, 9.587, 22.289], [-0.181, 0.895, 19.743], [8.623, 9.902, 20.128], [1.417, 8.15, 23.819], [6.671, 7.003, 23.398], [6.671, 0.498, 21.808], [3.171, 0.498, 21.806], [1.422, 4.336, 22.296], [4.922, 8.151, 23.825], [8.422, 5.709, 23.766], [4.68, 4.573, 20.217], [1.13, 0.103, 17.833], [4.066, 0.26, 17.659], [3.213, 0.277, 19.45], [2.966, 3.423, 19.497], [6.773, -0.166, 19.573], [6.284, 3.918, 18.241], [6.675, 3.224, 22.002], [3.172, 5.749, 21.811], [-0.325, 5.74, 21.813], [5.24, 7.111, 19.598], [-0.327, 3.215, 22.004], [3.171, 7.0, 23.397], [4.919, 0.46, 23.763], [1.421, 9.585, 22.288], [4.828, 3.682, 16.007], [-0.328, 8.464, 21.995], [1.425, 5.707, 23.768], [4.923, 4.34, 22.292], [1.337, 9.68, 20.085], [5.046, 1.945, 17.431], [2.46, 7.916, 15.49], [4.921, 9.588, 22.294], [8.426, 4.338, 22.295], [6.363, 5.564, 19.619], [4.441, 6.098, 16.396], [8.326, 4.799, 20.029], [-0.417, 4.251, 16.05], [4.891, 9.804, 20.177], [1.42, 2.897, 23.824], [9.553, 4.412, 13.906], [3.172, 3.223, 22.007], [1.676, 1.796, 19.779], [9.475, 1.458, 17.839], [1.13, 6.746, 14.728], [2.999, 5.211, 18.343], [8.421, 0.457, 23.762], [3.173, 8.471, 22.008], [-0.329, 0.491, 21.81], [6.793, 1.476, 18.545], [8.933, 2.216, 20.13], [6.671, 5.75, 21.814], [8.128, 3.723, 16.384], [0.936, 8.473, 18.47], [8.422, 2.899, 23.821], [4.92, 5.709, 23.766], [0.74, 2.625, 16.014], [6.672, 1.754, 23.391], [-0.191, 5.605, 19.688], [6.671, 8.472, 22.007], [1.42, 0.455, 23.76], [3.171, 1.75, 23.392], [8.245, 3.082, 18.531], [6.144, 0.873, 15.994], [1.364, 6.985, 19.745], [1.808, 5.057, 15.796], [4.345, 1.946, 19.515], [3.292, 4.572, 16.673], [2.979, 8.132, 18.089], [0.253, 1.114, 16.656], [7.104, 5.733, 14.65], [8.547, 7.523, 17.17], [7.036, 4.292, 12.211], [-0.079, 8.26, 14.006], [6.496, 9.72, 16.272], [9.654, 7.322, 18.772], [9.674, 9.275, 15.168], [3.377, 6.564, 19.82], [9.968, 6.28, 15.93], [4.659, 3.421, 12.862], [3.84, 7.782, 16.557], [7.104, 9.207, 17.862], [-0.407, 0.444, 15.154], [3.099, 2.931, 17.504], [5.178, 8.641, 15.85], [7.913, 8.936, 15.381], [8.079, 5.071, 13.409], [7.109, 6.254, 17.7]]}, "run_times": ["melt and quench of 2 cells with the learned potential PET-MAD, 64 runs (167 atoms): 2,068 to 11,118 s each on 4 vCPUs (AMD EPYC, Intel Xeon).", "r²SCAN relaxation, 128 runs (167 atoms): 99 to 1,210 s each on 16 vCPUs (AMD EPYC, Intel Xeon).", "HSE06 single point, 4 runs (167 atoms): 429 to 736 s each on 16 vCPUs (AMD EPYC)."]}